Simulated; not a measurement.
{"formula": "CaCuTeO5", "space_group": "C2/c", "property": "magnetic ground state among collinear orders", "method": {"name": "r²SCAN+U (U = 3 eV on Cu)", "program": "dft", "known_error": "It can choose the wrong order, or give one to a crystal that really has none, and on three antiferromagnets of divalent Cu in our tests, r²SCAN with a U made the strongest coupling 1.3 to 1.9 times the measured one. Its competing phases and elements may have used any of our builds. Put on one zero, their energies agreed within 0.13 meV per atom in nine of ten, but about one magnetic run in fifty ended in another state."}, "notes": ["The moments are spins alone, and a site's is that within a sphere whose radius is about 0.4 of its atom's shortest bond.", "A label such as O2 counts that element's sites, in the structure's order.", "The values with spin–orbit coupling rest on a further run, with no atom moved and the spins started along c. All the others leave it out.", "In our tests on ten oxides and oxychlorides of divalent Cu, the gap in r²SCAN with a U missed measured ones by 0.4 eV on average, and was from 1.0 too narrow to 0.4 too wide."], "caution": "Some of these results are doubtful; see the notes after them.", "structure": {"cell": {"a": 6.231, "b": 9.341, "c": 7.368, "beta": 111.09}, "sites": [["Ca", "4e", 0, 0.3277, 0.25], ["Cu", "4e", 0, 0.6765, 0.25], ["Te", "4a", 0, 0, 0], ["O", "4e", 0, 0.0723, 0.25], ["O", "8f", 0.0751, 0.1949, 0.579], ["O", "8f", 0.1795, 0.467, 0.9307]], "relaxed_in": "r²SCAN+U (U = 3 eV on Cu)", "starting_structure": "a calculated one from the Alexandria database"}, "values": {"magnetic_order": "antiferromagnetic", "kind_of_order_is_decided_in_this_method": true, "net_moment_μB_per_formula_unit": 0.0, "site_moments_μB": {"Cu": [0.71, -0.71], "O2": [0.05, -0.05], "O3": [0.04, -0.04]}, "with_spin_orbit": {"sizes_of_spin_moments_μB": {"Cu": 0.71}}, "without_it_on_the_same_k_points": {"sizes_of_spin_moments_μB": {"Cu": 0.71}}, "list_of_orders": [{"order": "the ground state's order (spins opposed in all of the Cu–Cu pairs at 4.11 Å and none at 4.94 Å)", "energy_meV_per_magnetic_atom": -5.2}, {"order": "spins opposed in none of the Cu–Cu pairs at 4.11 Å and all at 4.94 Å", "energy_meV_per_magnetic_atom": -5.2}, {"order": "spins opposed in half of the Cu–Cu pairs at 4.11 Å and half at 4.94 Å", "energy_meV_per_magnetic_atom": -4.9}, {"order": "spins opposed in none of the Cu–Cu pairs at 4.11 Å and half at 4.94 Å", "energy_meV_per_magnetic_atom": -3.1}, {"order": "parallel spins", "energy_meV_per_magnetic_atom": 0}]}, "ground_state": {"method": "r²SCAN+U", "program": "dft", "energy_above_hull_meV_per_atom": 43}, "notes_on_the_results": {"notes": ["By their coarse meshes of k-points, the list's energies can be several meV off.", "Spins are opposed in all of the Cu–Cu pairs at 4.11 Å and in none at 4.94 Å. The spins form alternating (100) layers, 2.9 Å apart.", "This is the lowest state found from 11 collinear starts. The list's distances and energies, per Cu, are from rougher runs with fewer k-points, on the structure relaxed from parallel spins. With the full k-points, and relaxed only where that promised a gain, this state lies 5.1 meV per Cu below parallel spins. Relaxing this order promised next to no gain, so its structure is the one to which the parallel start relaxed. The list leaves out further states, from −3.0 up.", "The electrons with a U may settle in several states, and this is the lowest that a search found in this cell."]}}